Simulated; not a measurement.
{"film": "amorphous InGaZnO₄ of low density (4.75 g/cm³)", "defect": "one added O", "series": "Added O atoms in amorphous InGaZnO₄ of low density (4.75 g/cm³), from site to site", "method": "Plane-wave PAW DFT in our DFT code, at the one k-point (¼, ¼, ¼) and at the film's own fixed lattice. r²SCAN found the structures, with the middle of a smooth cutoff at 330 eV in the searches and then at 540 eV. HSE06, DD-PBE0 and HISS are single points at those structures, at 510 eV. DD-PBE0 has 1/ε∞ = 0.337 of exact exchange, by the film's calculated ε∞, and HISS is a double range-separated hybrid. An even number of electrons was relaxed without spin, and then tested for a lower magnetic state in r²SCAN, but in the hybrids only at a peroxide's saddles with a narrow gap. \"HSE06, relaxed\" is no single point, but has each structure converged again in HSE06. At each charge DFT relaxed starting structures about the site. Where a first round of those gave a form of the wanted sort, with an even number of electrons, a learned potential proposed more. The lowest form of that sort was taken, which needn't be the lowest in the cell. Where hops were searched, it then settled, step by step, into any lower minimum that it reaches with its charge kept, either over less than 0.2 eV or, if that minimum is no hop away, by a way no higher than its lowest hop. The film wasn't annealed about it. At −2 the added O is an oxide ion like the rest, and is taken to be the one that is left over when all O are matched to the perfect film's sites by the least movement. At 0 two O are bonded, as a peroxide. The first starts lay within about 3.5 Å of the chosen O, and were followed wherever they relaxed to. The charge −1, which has one hole within 4.2 Å of the added O, was searched from their forms. A single hole counts as trapped if two atoms have at least 0.45 of its spin in r²SCAN, by Hirshfeld's moments. r²SCAN tends to spread a hole, and to distort the film too little about it. It may find none where a hybrid would, and the hybrids' single points may bind one too weakly. That, or a missed form, would make the correlation energy U too low. So a hole was also relaxed in HSE06 directly, with the metals pushed back from one O near the defect, and the spin set there. It began from r²SCAN's lowest minimum, or from the form with no hole, and r²SCAN's starts may include its result. In \"HSE06, relaxed\", levels and comparisons between sites take the lower of the two forms, unless that hole went over 4.2 Å away. Where it's over 0.1 eV the lower, those comparisons leave out the other methods' values that involve this charge, as a film's means always do. They leave out those values in every method where HSE06's hole didn't stay at the defect, and r²SCAN's lies over 0.2 eV above one that spread or went elsewhere. A formation energy has the Fermi level at the same method's conduction edge, counts O from ½O₂ at rest, and has Kumagai and Oba's correction for a charge's images. A level (q/q′) is the Fermi level at which those charges' lowest forms tie. Unless they say otherwise, levels are counted from the same method's conduction edge in the perfect cell, with its atoms at rest, so a positive one is in the band. The valence edge is that cell's highest filled level, and a level under it means that the holes would rather be in the band. Two charges' forms may lie at different places, and what is calculated from both then includes the energy of that move. The edges are from a 2×2×2 mesh through Γ. Electrons that spread over more than a quarter of the atoms are the band's, and give no value. Atoms' charges and spins, lengths and harmonic wavenumbers are r²SCAN's, the last with all but the defect's own atoms held. A free energy adds the ideal gases, those atoms' modes and an O₂'s spin states, less the chosen O's three modes for each O of the film that those atoms include or replace, and no other change in the film's vibrations or edges. To see whether the glass itself had relaxed, each of r²SCAN's forms was undone and relaxed, which can miss a gain. A form one hop away wasn't, and may include one. It's the end of a hop that was recorded, and others may end lower. In, Ga and Zn count as bonded to O, F or N within 2.65, 2.35 and 2.5 Å, and to Cl within 0.35 more. Two anions are bonded within 2.1 Å, or 2.3 with Cl. A metal's count of O leaves out an added O₂. Its bond to O is broken or made if it passes that length by 0.15 Å on both sides. Coordinates are in Å from the middle of the defect's anions, or from the O that has most of a lone hole, as are a form's distances to the chosen site and to other forms. The film's change leaves out any atom that is added or taken out, with its bonds.", "film's_making": "The film is modelled by 8 cubic, periodic and stoichiometric cells of 168 atoms, with no surface and no hydrogen of their own. A learned potential cooled each from a melt, at 10 K/ps from 1,900 to 700 K, in a swollen box that it then released, which left it less dense, with wider voids. r²SCAN relaxed the cells to zero pressure, though a cube keeps a shear stress of about 1 GPa, and aged them: it put a vacancy (neutral, and +2) or a proton at each O, or a hydride beside each metal atom, relaxed, undid that and relaxed again, and kept any form that was over 0.04 eV lower with no O–O or metal–metal bond. A wider search can still find lower ones. A sputtered or ALD film isn't made so, and its structure may differ.", "known_errors": "At 30 sites of ten such defects in three compositions, r²SCAN's search was repeated with up to twice the starts and other random shakes. Of their 55 forms, 51 kept their energy within 0.05 eV. The other four differed by 0.3 to 0.5 eV (20 to 35% of r²SCAN's mean gap), two each way, so a search can miss a lower form. In cells four times as large, relaxed again in r²SCAN at the lower cutoff and with no new search, 55 formation energies moved by 0.13 eV, and 39 levels by 0.12 (root mean squares; both about 9% of that gap). Those of charged added O, of two holes and of two trapped electrons moved by up to 0.5. At the same structures, 16 r²SCAN levels differed in VASP by 0.04 eV, and 47 formation energies by 0.08 (root mean squares; 3 and 6% of that gap). From each method's conduction edge, 27 two-electron levels of added O, and of N, F or Cl in an O's place, lay on average 0.60 eV higher in r²SCAN than in the RPA with G₀W₀'s edge, and 0.42 higher in HSE06 (20 and 14% of G₀W₀'s gap). DD-PBE0's and HISS's differed from the RPA's by 2 and 4% of it (root mean squares).", "lab_check": "No energy or level of this defect in an amorphous film was compared with a measurement, so those and their trends with composition are unchecked. We found no sound measured energy of a peroxide of In, Ga or Zn. In crystals, the enthalpies of making Li₂O₂, SrO₂ and BaO₂ from their metals' oxides and O₂ were compared with measured ones, at 298 K and with r²SCAN's harmonic modes. HSE06's were too high by 0.29 eV for each added O (a root mean square; 49% of their size), which misses our bar of 0.2 eV, DD-PBE0's by 49%, HISS's by 41% and r²SCAN's by 27%. HSE06's changes between metals were off by 17% of the measured changes, within our bar of 50%. HSE06's gap of amorphous InGaZnO₄ is 21% under measured ones, and DD-PBE0's and HISS's are 8 to 9% over.", "cell": {"atoms": "In24 Ga24 Zn24 O96", "side_Å": 13.92, "film's_density_g/cm³": 4.75}, "site": "cell 1, site 149, an O that was chosen at random, apart from its cell's others", "cell's_gap_eV": {"r²SCAN": 1.61, "HSE06": 2.76, "DD-PBE0": 4.31, "HISS": 3.64, "HSE06, relaxed": 2.82}, "calculated_static_permittivity_in_the_correction": 8.0, "charges": [{"charge": "0", "starting_structures": "36", "it_is": "a peroxide ion", "bonds": ["O–O at 1.497 Å"], "its_anions": [{"atom": "O", "its_metals_(and_how_many_O_each_has)": "Zn at 1.92 Å (4 O), In at 2.20 Å (5 O)", "Bader_charge_e": -0.71}, {"atom": "O", "its_metals_(and_how_many_O_each_has)": "In at 2.14 Å (5 O), In at 2.31 Å (5 O)", "Bader_charge_e": -0.67}], "from_the_chosen_site_Å": 2.9, "film's_change": {"furthest_move": "In by 0.84 Å", "move_over_0.5_Å": "1 In, 1 Zn and 2 O", "bonds_broken": "2 In–O and 1 Zn–O", "bonds_made": "1 In–O and 2 Zn–O"}, "atoms_within_3.5_Å_xyz": "O -0.06 0.73 0.16; O 0.06 -0.73 -0.16; Zn -0.54 0.63 2.01; In 0.69 -0.65 -2.20; In -1.53 1.57 -1.25; In 2.10 -1.56 0.54; O 2.61 -0.48 -1.18; O -0.97 0.45 -2.84; O -1.41 -1.04 2.55; O 1.35 -1.51 2.52; O 1.31 -3.01 -0.74; O -2.72 2.02 0.34", "its_own_atoms'_wavenumbers_cm⁻¹": [856, 513, 447, 312, 304, 164], "highest_filled_Kohn–Sham_level,_where_it's_over_the_valence_edge_and_lies_at_the_defect,_from_the_conduction_edge_eV": {"HSE06, relaxed": -2.51}, "formation_energy_eV": {"r²SCAN": 0.57, "HSE06": 0.73, "DD-PBE0": 0.68, "HISS": 0.63, "HSE06, relaxed": 0.72}, "to_add_for_a_free_energy_eV": {"against": "0.2 bar of O₂"}}, {"charge": "−1", "starting_structures": "23, of which 7 trapped their charge on other atoms and 7 spread the hole over many atoms", "its_anions": [{"atom": "O", "its_metals_(and_how_many_O_each_has)": "Ga at 1.82 Å (4 O), In at 2.10 Å (5 O)", "Bader_charge_e": -1.11, "spin": 0.32}], "atoms_with_at_least_0.1_of_the_hole's_spin": [{"atom": "O", "its_metals_(and_how_many_O_each_has)": "Zn at 1.95 Å (5 O), In at 2.24 Å (5 O), In at 2.45 Å (5 O), In at 2.51 Å (5 O)", "Bader_charge_e": -0.96, "spin": 0.57, "is_the_defect's_own_atom": false}, {"atom": "O", "its_metals_(and_how_many_O_each_has)": "Ga at 1.82 Å (4 O), In at 2.10 Å (5 O)", "Bader_charge_e": -1.11, "spin": 0.32, "from_the_first_Å": 2.4, "is_the_defect's_own_atom": true}], "from_the_chosen_site_Å": 3.9, "film's_change": {"furthest_move": "Zn by 1.85 Å", "move_over_0.5_Å": "5 Zn, 17 O, 3 In and 4 Ga", "bonds_broken": "4 In–O, 3 Ga–O and 4 Zn–O", "bonds_made": "5 In–O, 2 Ga–O and 8 Zn–O"}, "atoms_within_3.5_Å_xyz": "O 0.00 0.00 0.00; Ga 0.98 1.25 -0.89; In -1.52 -0.93 -1.11; O -0.24 -2.39 -0.01; O 2.13 1.53 0.55; Zn 1.48 0.78 2.20; O -0.23 2.71 -1.20; Zn -0.65 -2.23 1.89; O -1.28 0.48 -2.70; O -3.13 -0.52 0.07; O 0.51 -0.97 3.02; O 1.98 1.39 -2.40", "formation_energy_eV": {"r²SCAN": -0.14, "HSE06": 0.25, "DD-PBE0": -0.17, "HISS": 0.26, "HSE06, relaxed": 0.22}, "of_which_the_images'_correction_in_r²SCAN_eV": 0.12, "the_hole_as_it_relaxed_in_HSE06_directly,_with_that_method's_lengths_and_spins": {"its_anions": [{"atom": "O", "its_metals_(and_how_many_O_each_has)": "Ga at 1.80 Å (4 O), In at 2.07 Å (5 O)", "spin": 0.21}], "atoms_with_at_least_0.1_of_the_hole's_spin": [{"atom": "O", "its_metals_(and_how_many_O_each_has)": "Zn at 1.96 Å (5 O), In at 2.25 Å (5 O), In at 2.45 Å (5 O), In at 2.58 Å (5 O)", "spin": 0.71, "is_the_defect's_own_atom": false}, {"atom": "O", "its_metals_(and_how_many_O_each_has)": "Ga at 1.80 Å (4 O), In at 2.07 Å (5 O)", "spin": 0.21, "from_the_first_Å": 2.4, "is_the_defect's_own_atom": true}], "from_the_chosen_site_Å": 3.81, "from_the_other_charges'_forms_Å": {"0": 2.5, "−2": 0.3}, "film's_change": {"furthest_move": "Zn by 1.83 Å", "move_over_0.5_Å": "5 Zn, 15 O, 3 In and 4 Ga", "bonds_broken": "5 In–O, 3 Ga–O and 4 Zn–O", "bonds_made": "5 In–O, 2 Ga–O and 8 Zn–O"}, "formation_energy_eV": {"HSE06, relaxed": 0.22}}}, {"charge": "−2", "starting_structures": "39", "it_is": "an oxide ion", "its_anions": [{"atom": "O", "its_metals_(and_how_many_O_each_has)": "Ga at 1.82 Å (4 O), Zn at 2.06 Å (4 O), In at 2.10 Å (5 O)", "Bader_charge_e": -1.3}], "from_the_chosen_site_Å": 4.09, "film's_change": {"furthest_move": "Zn by 2.08 Å", "move_over_0.5_Å": "4 Zn, 14 O, 4 Ga and 2 In", "bonds_broken": "3 In–O, 3 Ga–O and 5 Zn–O", "bonds_made": "4 In–O, 2 Ga–O and 8 Zn–O"}, "atoms_within_3.5_Å_xyz": "O 0.00 0.00 0.00; Ga 0.97 1.14 -1.04; Zn 1.07 0.39 1.72; In -1.37 -1.15 -1.11; O 2.14 1.35 0.41; O -0.42 -2.91 -0.19; O -1.17 0.28 -2.73; O -0.22 2.63 -1.39; O 0.36 -1.26 2.80; O -3.06 -0.70 -0.03; Zn -0.79 -2.54 1.69; O 1.99 1.18 -2.54; O 0.08 1.23 3.26", "its_own_atoms'_wavenumbers_cm⁻¹": [646, 475, 209], "formation_energy_eV": {"r²SCAN": -1.17, "HSE06": -1.11, "DD-PBE0": -2.23, "HISS": -1.6}, "of_which_the_images'_correction_in_r²SCAN_eV": 0.5, "to_add_for_a_free_energy_eV": {"against": "0.2 bar of O₂"}}], "between_the_charges'_forms_in_r²SCAN_Å": {"0 and −1": 2.6, "0 and −2": 2.8, "−1 and −2": 0.2}, "levels_from_the_conduction_edge_eV": {"(0/−2)": {"r²SCAN": -0.87, "HSE06": -0.92, "DD-PBE0": -1.45, "HISS": -1.12}, "(0/−1)": {"r²SCAN": -0.71, "HSE06": -0.48, "DD-PBE0": -0.85, "HISS": -0.38, "HSE06, relaxed": -0.5}, "(−1/−2)": {"r²SCAN": -1.03, "HSE06": -1.36, "DD-PBE0": -2.06, "HISS": -1.86}}, "those_levels_over_the_valence_edge_eV": {"(0/−2)": {"r²SCAN": 0.74, "HSE06": 1.84, "DD-PBE0": 2.86, "HISS": 2.52}, "(0/−1)": {"r²SCAN": 0.9, "HSE06": 2.28, "DD-PBE0": 3.47, "HISS": 3.27, "HSE06, relaxed": 2.32}, "(−1/−2)": {"r²SCAN": 0.58, "HSE06": 1.4, "DD-PBE0": 2.26, "HISS": 1.78}}, "correlation_energy_U,_the_second_electron's_level_less_the_first's_eV": {"r²SCAN": -0.31, "HSE06": -0.88, "DD-PBE0": -1.21, "HISS": -1.48}, "stablest_of_these_charges_at_the_conduction_edge,_before_any_hop": {"r²SCAN": "−2", "HSE06": "−2", "DD-PBE0": "−2", "HISS": "−2"}, "those_methods_agree_on_it": true, "notes": ["At charge −2, this is the form into which it settled while its hops were searched, 0.42 eV under the first search's lowest in r²SCAN.", "At charge 0, the film doesn't go back once the defect is undone, but in r²SCAN stays 0.11 eV over where it began.", "At charge −1, the film doesn't go back once the defect is undone, but in r²SCAN stays 0.14 eV over where it began.", "At charge −2, relaxing in HSE06 led to another structure, with a move of 0.7 Å, so that has no value.", "At charge −2, the film doesn't go back once the defect is undone, but in r²SCAN stays 0.10 eV over where it began."], "note_on_the_runs": "A run of rough relaxations has up to four, with the time of all and the steps of the longest.", "run_times": ["rough r²SCAN relaxations of a search, in our DFT code, 55 runs (168 to 169 atoms): 174 to 3,705 s each on 4 vCPUs (AMD EPYC, AMD EPYC 9755, Intel Xeon).", "relaxations with a learned potential, and not DFT, 2 runs (169 atoms): 6 to 7 s each on one shared H100.", "r²SCAN relaxation and single point, in our DFT code, 9 runs (168 to 169 atoms): 288 to 722 s each on 8 vCPUs (AMD EPYC, AMD EPYC 9755, Intel Xeon).", "single points in HSE06, DD-PBE0, HISS, with the search for lower states, in our DFT code, 5 runs (169 atoms): 44 to 140 s each on one H100.", "HSE06 relaxation and single point, in our DFT code, 8 runs (169 atoms): 26 to 76 s each on one H100.", "r²SCAN force constants by finite differences, in our DFT code, 4 runs (168 to 169 atoms): 292 to 673 s each on 8 vCPUs (AMD EPYC, AMD EPYC 9755, Intel Xeon).", "the molecule O₂ in each method, in our DFT code (2 atoms): 75 s on one H200.", "rough r²SCAN relaxations of a search, in our DFT code (168 atoms): 8 s on one H200.", "r²SCAN relaxation and single point, in our DFT code (168 atoms): 14 s on one H200.", "single points in HSE06, DD-PBE0, HISS, with the search for lower states, in our DFT code (168 atoms): 44 s on one H200.", "HSE06 relaxation and single point, in our DFT code (168 atoms): 23 s on one H200.", "single points in r²SCAN, HSE06, DD-PBE0, HISS, with the search for lower states, in our DFT code (168 atoms): 162 s on one H200.", "single points in HSE06, with the search for lower states, in our DFT code (168 atoms): 43 s on one H200."]}